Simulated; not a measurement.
{"formula": "LiB(OH)4", "space_group": "Pbca", "property": "lattice thermal conductivity", "of": {"temperature_K": 600}, "method": {"name": "the phonons' Boltzmann equation with three-phonon, four-phonon and isotope scattering, and wave-like tunnelling between branches, on forces from r²SCAN", "program": "The DFT code, phono3py 4.13 and FourPhonon 1.3, with our own scripts for the force constants", "known_error": "In our tests near 300 K, some in PBEsol, crystals that were too anharmonic for this method or had imaginary modes came out at 0.3 to 4 times the measured value."}, "notes": ["An element's sites are numbered in the order in which the structure lists them.", "Wavevectors q are in the reciprocal axes of the conventional cell.", "The remaining notes are on the crystal's structure and ground state.", "The gap in r²SCAN is typically 20 to 30% too narrow, by our tests."], "caution": "Some of these results are doubtful; see the notes after them.", "structure": {"cell": {"a": 7.851, "b": 8.479, "c": 9.143}, "sites": [["Li", "8c", 0.1295, 0.1259, 0.1982], ["H", "8c", -0.0128, 0.6141, 0.7551], ["H", "8c", 0.0797, 0.2157, 0.9264], ["H", "8c", 0.1048, 0.5343, 0.0871], ["H", "8c", 0.139, 0.6077, 0.4658], ["B", "8c", 0.1716, 0.6622, 0.9076], ["O", "8c", 0.0667, 0.6921, 0.429], ["O", "8c", 0.0738, 0.5578, 0.8123], ["O", "8c", 0.162, 0.2079, 0.8455], ["O", "8c", 0.2085, 0.5797, 0.0458]], "relaxed_in": "r²SCAN", "starting_structure": "a measured one from the Crystallography Open Database"}, "values": {"conductivity_W_per_m_K": null}, "ground_state": {"method": "r²SCAN", "program": "dft", "energy_above_hull_meV_per_atom": 0, "magnetic_order": "none"}, "notes_on_the_results": {"notes": ["The conductivity isn't settled, since the calculation gives its phonons a mean width of 13.9% of their frequencies, which is too wide for the method, whose limit is 8%. That width may be the method's error, since the crystal has stiff bonds, with phonons up to 3621 cm⁻¹, and where such bonds swing, as in a molecular ion, this method can overstate four-phonon scattering. Without four-phonon scattering, whose calculated rates are unsure once they are so high, the mean width would be 4.4%. The fitted force constants give no imaginary phonon.", "The solution itself came to 2.16 W/(m K), as a mean over directions. That and the figures below may be far off, and count as no values. In our tests, crystals that were too anharmonic mostly came out at 0.4 to 0.9 times their measured conductivities, but CuI at 4 times. The force constants were fitted to the forces in 36 randomly displaced supercells, with Born charges found by perturbation theory with r²SCAN.", "By direction, the solution came to 2.50 W/(m K) along a, 1.86 along b and 2.12 along c.", "The heat capacity is 3.77 MJ/(m³ K). In displacements as large as classical thermal motion's, the cubic forces are 23% of the harmonic ones. The strongest bonds set that figure, which says little of a loosely held atom. Over all the modes, most of which carry little heat, the phonons' widths are on average 13.9% of their frequencies, and would be 4.4% without four-phonon scattering. Four-phonon collisions make 32% of the scattering of those that carry the heat.", "Half of the heat is carried by phonons below 57 cm⁻¹, and nine tenths below 173, in a spectrum that reaches 3621 and whose widest gap runs from 1387 to 3295. Half is carried by free paths of over 7.8 nm, in modes that hold 0.37% of the heat capacity. Half is carried by phonons that are faster than 3.1 km/s, and half by those that live longer than 2.2 ps. These medians follow whichever modes still carry the heat, so more scattering can raise them.", "By frequency, 28% of the heat is carried below 50 cm⁻¹, and from there, in steps of 25 cm⁻¹, the shares are 41, 9, 5, 4, 3, 2, 1 and 1%, with 5% above 250. By branch, counted from the lowest at each wavevector, the first 6 carry 32, 30, 10, 1, 1 and 2%, and the other 234 together 24%.", "These are the 8 modes with the largest shares of the heat on this mesh of 45 wavevectors, each with its number of equivalent wavevectors, its frequency, speed and lifetime, and their joint share: branch 1 at q = (1/5, 0, 1/3), ×4, 50 cm⁻¹, 3.2 km/s, 5.4 ps, 6.9%; branch 1 at q = (0, 0, 1/3), ×2, 39 cm⁻¹, 3.1 km/s, 8.1 ps, 6.2%; branch 3 at q = (0, 1/3, 0), ×2, 71 cm⁻¹, 4.9 km/s, 2.7 ps, 5.6%; branch 2 at q = (0, 0, 1/3), ×2, 57 cm⁻¹, 4.4 km/s, 3.4 ps, 5.2%; branch 2 at q = (1/5, 0, 0), ×2, 39 cm⁻¹, 4.4 km/s, 5.7 ps, 4.9%; branch 1 at q = (1/5, 1/3, 0), ×4, 55 cm⁻¹, 3.3 km/s, 3.2 ps, 4.7%; branch 2 at q = (1/5, 0, 1/3), ×4, 50 cm⁻¹, 3.2 km/s, 3.4 ps, 4.3%; branch 2 at q = (1/5, 1/3, 1/3), ×8, 69 cm⁻¹, 2.7 km/s, 2.3 ps, 3.7%. The modes nearest Γ also stand for the longer waves that the mesh misses, so their shares, and those of the lowest frequencies, depend on the mesh. The four-phonon rates are sampled at random, so the lifetime and share of a mode that is scattered mostly that way can be far off.", "It would be 23% higher without four-phonon scattering, 1% higher with one isotope of each element, and the same by relaxation times, which treat every collision as resisting the flow. Tunnelling between modes gives 63% of it, or 1.4 W/(m K), which is left out of the shares of the heat above. Our own correction for the longest sound waves, which phono3py's mesh samples poorly, gives 9% of the conductivity. In grains of 100 nm, whose walls scatter every phonon, it is 2.08 W/(m K), or 96% as much. That includes 1.4 W/(m K) of tunnelling, which was calculated again with the walls' scattering added to the modes' widths. Of the heat in those grains, tunnelling aside, half is carried below 61 cm⁻¹ and nine tenths below 182, and the lowest three branches carry 68%. With tunnelling, the conductivity within such a grain is 2.43 W/(m K) along a, 1.79 along b and 2.01 along c. Tunnelling isn't calculated again for the mean values without four-phonon scattering and with one isotope of each element, but is held at 1.4 W/(m K).", "By the fitted force constants, the lowest optical mode at Γ is 72 cm⁻¹, with 84% of its kinetic energy on O (37% on O4 and 28% on O1); and the lowest mode of the waves that double the cell, at q = (0, 0, 1/2), is 57 cm⁻¹, moving the atoms mostly along b, with 76% of its kinetic energy on O (21% on O2 and 20% on O3) and 13% on B. A mode can be low because its atoms are heavy, so these shares needn't show which atom is held most loosely.", "At 600 K its phonons are strongly damped. Heat then also shifts their frequencies, which is left out, and can change the value by a third or more. The widths and the four-phonon share may be too high, and the conductivity too low, since the crystal has stiff bonds, with phonons up to 3621 cm⁻¹, and where such bonds swing, as in a molecular ion, this method can overstate four-phonon scattering. Hydrogen's zero-point motion is large, and its effect on the force constants is left out. In our test, r²SCAN gave LiH 1.5 times its measured conductivity, and NaH 3 times a pressed pellet's.", "A separate calculation of its harmonic spectrum, by frozen waves, found no imaginary mode at its own wavevectors."]}, "run_times": {"this_property": ["Drawing of randomly displaced supercells: 13 s on 4 vCPUs (AMD EPYC).", "r²SCAN single point, 40 runs: from 6 s (320 atoms, 1 k-point) to 57 s (400 atoms, 4 k-points) on 16 vCPUs, summing to 13 min.", "r²SCAN DFPT permittivity and Born charges with their ground state (80 atoms, 3×3×3 k-mesh, further k-points of its own for the field's response): 36 s on 16 vCPUs (AMD EPYC).", "phono3py and FourPhonon, phonon Boltzmann transport with three-phonon scattering and randomly sampled four-phonon processes, after a fit of force constants to given forces (80 atoms, 45 three-phonon q-points): 25 min on 16 vCPUs (Intel Xeon).", "Together these used 10 vCPU-hours."]}}